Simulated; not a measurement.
{"material": "amorphous In₀.₆Ti₀.₄O₁.₇ on GaN", "family": "amorphous insulators on GaN and silicon carbide", "design": {"channel": "GaN", "host": "In", "guest": "Ti", "share": 0.4, "nitrogen": 0}, "what": "one periodic stack of amorphous In₀.₆Ti₀.₄O₁.₇ and GaN(0001), with two interfaces", "formula": "Ga120In26Ti17H18N120O82", "method": "Quenched from the melt with the learned potential PET-MAD, and partly relaxed in r²SCAN with the channel's inner planes held. The barriers use this stack's line-up, HSE06 edges for the channel, and dielectric-dependent PBE0 edges for the vibrating glass. The channel is two mirrored halves, whose backs are capped with hydrogen and face each other across a gap.", "check_against_measurements": {"summary": "Barriers for holes were compared with 18 photoemission values from three groups, mostly of simple oxides on GaN. A change of insulator within one group's values was 0.63 eV off, against 1.03 eV for predicting no change, but among the metal oxides alone it was hardly better than predicting no change. Barriers for electrons failed the same check (1.6 eV off, no better than no change), and oxynitrides, the interface's own dipole and the other properties are unchecked.", "properties": {"barrier for holes": {"bar": "missed, with an error in a change of 0.63 eV, where 0.5 was allowed and predicting no change gives 1.03", "least_change_taken_as_resolved": "0.65 eV"}}, "failed": {"barrier for electrons": "an error in a change of 1.63 eV, against a bar of 0.50 and 1.60 for predicting no change"}}, "known_limit": "Against 12 measured cases on GaN and SiC, ten of this method's conduction edges were within about 0.8 eV, as often high as low. MgO's was about 3 eV too low, and that of an oxide of Al and Ti 1.5 eV too high. So a change in the barrier for electrons between insulators was no better than predicting none.", "caveats": ["By our own rule, a cell is partly crystallised if its cations' strongest Bragg peak is over half a perfect crystal's. Glassy ones have 0.15 to 0.4 of it, and some lie between.", "The hybrid's gaps of these glasses can miss those of real films by about 2 eV either way. Silica's is 9.9 eV against a measured 8.9 (Afanas'ev and Stesmans, 2000), and MgO's barriers on GaN are 2.3 eV for holes and 0.1 for electrons, against a measured 1.2 and 2.8 (Supardan and colleagues, 2019)."], "quench_ps": 13.8, "partly_crystallised": false, "strongest_bragg_peak_of_the_cations": 0.207, "barriers_ev": {"electrons": 0.052, "holes": 0.881}, "r2scan_gap_at_one_k_point_ev": 2.195, "largest_force_left_ev_angstrom": 0.166, "structure_from_learned_potential": {"lattice_angstrom": [[9.567, 5.524, 0.0], [-9.567, 5.524, 0.0], [0.0, 0.0, 46.706]], "sites_fractional": [["Ga", 0.9941, 0.501, 0.6012], ["Ga", 0.1663, 0.8333, 0.5998], ["Ga", 0.9994, 0.9993, 0.6009], ["Ga", 0.17, 0.3365, 0.6], ["Ga", 0.3309, 0.6655, 0.6024], ["Ga", 0.3355, 0.1682, 0.5988], ["Ga", 0.4981, 0.4987, 0.5985], ["Ga", 0.6653, 0.8346, 0.5986], ["Ga", 0.5038, 0.0044, 0.6032], ["Ga", 0.6651, 0.333, 0.6016], ["Ga", 0.8304, 0.6656, 0.6011], ["Ga", 0.8313, 0.165, 0.601], ["N", 0.1633, 0.6653, 0.5873], ["N", 0.3373, 0.001, 0.5872], ["N", 0.1662, 0.1672, 0.5866], ["N", 0.3328, 0.5013, 0.586], ["N", 0.4968, 0.8352, 0.5877], ["N", 0.501, 0.3332, 0.5861], ["N", 0.6652, 0.667, 0.5865], ["N", 0.8351, 0.0007, 0.5865], ["N", 0.6678, 0.1685, 0.5872], ["N", 0.829, 0.4992, 0.5868], ["N", 0.997, 0.832, 0.587], ["N", 0.9997, 0.3342, 0.5884], ["Ga", 0.1664, 0.6662, 0.5456], ["Ga", 0.3348, 1.0, 0.5454], ["Ga", 0.1664, 0.1667, 0.545], ["Ga", 0.3331, 0.5006, 0.5448], ["Ga", 0.4987, 0.8337, 0.5458], ["Ga", 0.5008, 0.3333, 0.5447], ["Ga", 0.667, 0.6668, 0.5449], ["Ga", 0.8341, 0.0004, 0.545], ["Ga", 0.6664, 0.1667, 0.5456], ["Ga", 0.8326, 0.4997, 0.5454], ["Ga", 0.9993, 0.833, 0.5453], ["Ga", 0.9998, 0.3335, 0.5458], ["N", 0.0, 0.5, 0.5314], ["N", 0.1667, 0.8333, 0.5314], ["N", 0.0, 0.0, 0.5314], ["N", 0.1667, 0.3333, 0.5314], ["N", 0.3333, 0.6667, 0.5314], ["N", 0.3333, 0.1667, 0.5314], ["N", 0.5, 0.5, 0.5314], ["N", 0.6667, 0.8333, 0.5314], ["N", 0.5, 0.0, 0.5314], ["N", 0.6667, 0.3333, 0.5314], ["N", 0.8333, 0.6667, 0.5314], ["N", 0.8333, 0.1667, 0.5314], ["Ga", 0.0, 0.5, 0.4895], ["Ga", 0.1667, 0.8333, 0.4895], ["Ga", 0.0, 0.0, 0.4895], ["Ga", 0.1667, 0.3333, 0.4895], ["Ga", 0.3333, 0.6667, 0.4895], ["Ga", 0.3333, 0.1667, 0.4895], ["Ga", 0.5, 0.5, 0.4895], ["Ga", 0.6667, 0.8333, 0.4895], ["Ga", 0.5, 0.0, 0.4895], ["Ga", 0.6667, 0.3333, 0.4895], ["Ga", 0.8333, 0.6667, 0.4895], ["Ga", 0.8333, 0.1667, 0.4895], ["N", 0.1667, 0.6667, 0.4758], ["N", 0.3333, 1.0, 0.4758], ["N", 0.1667, 0.1667, 0.4758], ["N", 0.3333, 0.5, 0.4758], ["N", 0.5, 0.8333, 0.4758], ["N", 0.5, 0.3333, 0.4758], ["N", 0.6667, 0.6667, 0.4758], ["N", 0.8333, 1.0, 0.4758], ["N", 0.6667, 0.1667, 0.4758], ["N", 0.8333, 0.5, 0.4758], ["N", 0.0, 0.8333, 0.4758], ["N", 1.0, 0.3333, 0.4758], ["Ga", 0.1667, 0.6667, 0.4339], ["Ga", 0.3333, 1.0, 0.4339], ["Ga", 0.1667, 0.1667, 0.4339], ["Ga", 0.3333, 0.5, 0.4339], ["Ga", 0.5, 0.8333, 0.4339], ["Ga", 0.5, 0.3333, 0.4339], ["Ga", 0.6667, 0.6667, 0.4339], ["Ga", 0.8333, 1.0, 0.4339], ["Ga", 0.6667, 0.1667, 0.4339], ["Ga", 0.8333, 0.5, 0.4339], ["Ga", 0.0, 0.8333, 0.4339], ["Ga", 1.0, 0.3333, 0.4339], ["N", 0.0, 0.5, 0.4202], ["N", 0.1667, 0.8333, 0.4202], ["N", 0.0, 0.0, 0.4202], ["N", 0.1667, 0.3333, 0.4202], ["N", 0.3333, 0.6667, 0.4202], ["N", 0.3333, 0.1667, 0.4202], ["N", 0.5, 0.5, 0.4202], ["N", 0.6667, 0.8333, 0.4202], ["N", 0.5, 0.0, 0.4202], ["N", 0.6667, 0.3333, 0.4202], ["N", 0.8333, 0.6667, 0.4202], ["N", 0.8333, 0.1667, 0.4202], ["Ga", 0.0, 0.5, 0.3783], ["Ga", 0.1667, 0.8333, 0.3783], ["Ga", 0.0, 0.0, 0.3783], ["Ga", 0.1667, 0.3333, 0.3783], ["Ga", 0.3333, 0.6667, 0.3783], ["Ga", 0.3333, 0.1667, 0.3783], ["Ga", 0.5, 0.5, 0.3783], ["Ga", 0.6667, 0.8333, 0.3783], ["Ga", 0.5, 0.0, 0.3783], ["Ga", 0.6667, 0.3333, 0.3783], ["Ga", 0.8333, 0.6667, 0.3783], ["Ga", 0.8333, 0.1667, 0.3783], ["N", 0.1667, 0.6667, 0.3646], ["N", 0.3333, 1.0, 0.3646], ["N", 0.1667, 0.1667, 0.3646], ["N", 0.3333, 0.5, 0.3646], ["N", 0.5, 0.8333, 0.3646], ["N", 0.5, 0.3333, 0.3646], ["N", 0.6667, 0.6667, 0.3646], ["N", 0.8333, 1.0, 0.3646], ["N", 0.6667, 0.1667, 0.3646], ["N", 0.8333, 0.5, 0.3646], ["N", 0.0, 0.8333, 0.3646], ["N", 1.0, 0.3333, 0.3646], ["H", 0.3333, 1.0, 0.3428], ["H", 0.1667, 0.1667, 0.3428], ["H", 0.3333, 0.5, 0.3428], ["H", 0.5, 0.8333, 0.3428], ["H", 0.6667, 0.6667, 0.3428], ["H", 0.6667, 0.1667, 0.3428], ["H", 0.8333, 0.5, 0.3428], ["H", 0.0, 0.8333, 0.3428], ["H", 1.0, 0.3333, 0.3428], ["Ga", 0.9966, 0.4935, 0.9992], ["Ga", 0.1684, 0.8272, 0.9992], ["Ga", 0.0008, 0.996, 0.0067], ["Ga", 0.1668, 0.3333, 0.997], ["Ga", 0.3307, 0.6616, 0.9986], ["Ga", 0.3348, 0.1581, 0.9994], ["Ga", 0.495, 0.4926, 0.0002], ["Ga", 0.6665, 0.8278, 0.9992], ["Ga", 0.5012, 0.9973, 0.0064], ["Ga", 0.6666, 0.3323, 0.9996], ["Ga", 0.8287, 0.6611, 0.0001], ["Ga", 0.8372, 0.1645, 0.9992], ["N", 0.163, 0.6616, 0.0138], ["N", 0.3319, 0.9922, 0.0148], ["N", 0.169, 0.1642, 0.0125], ["N", 0.3319, 0.4961, 0.0139], ["N", 0.5019, 0.8305, 0.0135], ["N", 0.497, 0.3263, 0.0138], ["N", 0.6627, 0.6613, 0.0139], ["N", 0.8328, 0.9952, 0.0139], ["N", 0.6686, 0.1648, 0.0138], ["N", 0.8318, 0.497, 0.0141], ["N", 0.0003, 0.8286, 0.0138], ["N", 0.0, 0.3294, 0.0137], ["Ga", 0.1661, 0.6655, 0.055], ["Ga", 0.3318, 0.999, 0.0564], ["Ga", 0.1689, 0.1692, 0.0555], ["Ga", 0.333, 0.4994, 0.055], ["Ga", 0.4997, 0.8308, 0.0559], ["Ga", 0.5002, 0.333, 0.0553], ["Ga", 0.6659, 0.6655, 0.0553], ["Ga", 0.8318, 0.9996, 0.0561], ["Ga", 0.6685, 0.1684, 0.0559], ["Ga", 0.8338, 0.4996, 0.0554], ["Ga", 0.0, 0.8309, 0.0561], ["Ga", 0.0009, 0.3337, 0.055], ["N", 0.0, 0.5, 0.0693], ["N", 0.1667, 0.8333, 0.0693], ["N", 0.0, 0.0, 0.0693], ["N", 0.1667, 0.3333, 0.0693], ["N", 0.3333, 0.6667, 0.0693], ["N", 0.3333, 0.1667, 0.0693], ["N", 0.5, 0.5, 0.0693], ["N", 0.6667, 0.8333, 0.0693], ["N", 0.5, 0.0, 0.0693], ["N", 0.6667, 0.3333, 0.0693], ["N", 0.8333, 0.6667, 0.0693], ["N", 0.8333, 0.1667, 0.0693], ["Ga", 0.0, 0.5, 0.1112], ["Ga", 0.1667, 0.8333, 0.1112], ["Ga", 0.0, 0.0, 0.1112], ["Ga", 0.1667, 0.3333, 0.1112], ["Ga", 0.3333, 0.6667, 0.1112], ["Ga", 0.3333, 0.1667, 0.1112], ["Ga", 0.5, 0.5, 0.1112], ["Ga", 0.6667, 0.8333, 0.1112], ["Ga", 0.5, 0.0, 0.1112], ["Ga", 0.6667, 0.3333, 0.1112], ["Ga", 0.8333, 0.6667, 0.1112], ["Ga", 0.8333, 0.1667, 0.1112], ["N", 0.1667, 0.6667, 0.1249], ["N", 0.3333, 1.0, 0.1249], ["N", 0.1667, 0.1667, 0.1249], ["N", 0.3333, 0.5, 0.1249], ["N", 0.5, 0.8333, 0.1249], ["N", 0.5, 0.3333, 0.1249], ["N", 0.6667, 0.6667, 0.1249], ["N", 0.8333, 1.0, 0.1249], ["N", 0.6667, 0.1667, 0.1249], ["N", 0.8333, 0.5, 0.1249], ["N", 0.0, 0.8333, 0.1249], ["N", 1.0, 0.3333, 0.1249], ["Ga", 0.1667, 0.6667, 0.1668], ["Ga", 0.3333, 1.0, 0.1668], ["Ga", 0.1667, 0.1667, 0.1668], ["Ga", 0.3333, 0.5, 0.1668], ["Ga", 0.5, 0.8333, 0.1668], ["Ga", 0.5, 0.3333, 0.1668], ["Ga", 0.6667, 0.6667, 0.1668], ["Ga", 0.8333, 1.0, 0.1668], ["Ga", 0.6667, 0.1667, 0.1668], ["Ga", 0.8333, 0.5, 0.1668], ["Ga", 0.0, 0.8333, 0.1668], ["Ga", 1.0, 0.3333, 0.1668], ["N", 0.0, 0.5, 0.1805], ["N", 0.1667, 0.8333, 0.1805], ["N", 0.0, 0.0, 0.1805], ["N", 0.1667, 0.3333, 0.1805], ["N", 0.3333, 0.6667, 0.1805], ["N", 0.3333, 0.1667, 0.1805], ["N", 0.5, 0.5, 0.1805], ["N", 0.6667, 0.8333, 0.1805], ["N", 0.5, 0.0, 0.1805], ["N", 0.6667, 0.3333, 0.1805], ["N", 0.8333, 0.6667, 0.1805], ["N", 0.8333, 0.1667, 0.1805], ["Ga", 0.0, 0.5, 0.2224], ["Ga", 0.1667, 0.8333, 0.2224], ["Ga", 0.0, 0.0, 0.2224], ["Ga", 0.1667, 0.3333, 0.2224], ["Ga", 0.3333, 0.6667, 0.2224], ["Ga", 0.3333, 0.1667, 0.2224], ["Ga", 0.5, 0.5, 0.2224], ["Ga", 0.6667, 0.8333, 0.2224], ["Ga", 0.5, 0.0, 0.2224], ["Ga", 0.6667, 0.3333, 0.2224], ["Ga", 0.8333, 0.6667, 0.2224], ["Ga", 0.8333, 0.1667, 0.2224], ["N", 0.1667, 0.6667, 0.2361], ["N", 0.3333, 1.0, 0.2361], ["N", 0.1667, 0.1667, 0.2361], ["N", 0.3333, 0.5, 0.2361], ["N", 0.5, 0.8333, 0.2361], ["N", 0.5, 0.3333, 0.2361], ["N", 0.6667, 0.6667, 0.2361], ["N", 0.8333, 1.0, 0.2361], ["N", 0.6667, 0.1667, 0.2361], ["N", 0.8333, 0.5, 0.2361], ["N", 0.0, 0.8333, 0.2361], ["N", 1.0, 0.3333, 0.2361], ["H", 0.3333, 1.0, 0.258], ["H", 0.1667, 0.1667, 0.258], ["H", 0.3333, 0.5, 0.258], ["H", 0.5, 0.8333, 0.258], ["H", 0.6667, 0.6667, 0.258], ["H", 0.6667, 0.1667, 0.258], ["H", 0.8333, 0.5, 0.258], ["H", 0.0, 0.8333, 0.258], ["H", 1.0, 0.3333, 0.258], ["O", 0.5459, 0.4763, 0.9016], ["Ti", 0.3387, 0.3458, 0.6608], ["O", 0.3911, 0.3268, 0.7429], ["O", 0.892, 0.3189, 0.8971], ["O", 0.4458, 0.8369, 0.8574], ["In", 0.994, 0.6647, 0.9394], ["O", 0.0898, 0.9441, 0.9164], ["In", 0.938, 0.5042, 0.8779], ["O", 0.0244, 0.0145, 0.6408], ["O", 0.3152, 0.1626, 0.9099], ["In", 0.0019, 0.173, 0.6658], ["O", 0.5716, 0.5973, 0.735], ["O", 0.9842, 0.4849, 0.9601], ["O", 0.6653, 0.8378, 0.6381], ["In", 0.894, 0.2186, 0.7931], ["In", 0.8814, 0.3086, 0.7185], ["In", 0.6139, 0.812, 0.8464], ["O", 0.971, 0.3082, 0.8363], ["O", 0.2415, 0.6644, 0.6989], ["In", 0.6934, 0.9607, 0.7248], ["O", 0.4624, 0.5574, 0.7875], ["O", 0.5671, 0.3786, 0.8053], ["Ti", 0.4589, 0.4506, 0.8191], ["Ti", 0.2577, 0.9861, 0.9297], ["O", 0.5975, 0.6174, 0.8493], ["O", 0.3349, 0.1759, 0.6391], ["In", 0.191, 0.5024, 0.9375], ["Ti", 0.8997, 0.7158, 0.8131], ["In", 0.7672, 0.2585, 0.9337], ["O", 0.7381, 0.4695, 0.8601], ["Ti", 0.8328, 0.5235, 0.6662], ["O", 0.1693, 0.3313, 0.9588], ["Ti", 0.571, 0.3275, 0.8721], ["O", 0.1448, 0.9674, 0.7445], ["In", 0.4103, 0.6452, 0.7122], ["O", 0.8043, 0.646, 0.6404], ["O", 0.7268, 0.7739, 0.9016], ["O", 0.546, 0.0356, 0.6428], ["O", 0.6828, 0.5398, 0.6878], ["O", 0.486, 0.4833, 0.6379], ["O", 0.4446, 0.9653, 0.7853], ["O", 0.1891, 0.1812, 0.6822], ["O", 0.6765, 0.41, 0.741], ["O", 0.2818, 0.3099, 0.8025], ["O", 0.9603, 0.0998, 0.9097], ["O", 0.7239, 0.2483, 0.7948], ["Ti", 0.3728, 0.4618, 0.8807], ["Ti", 0.2638, 0.3595, 0.7644], ["In", 0.1472, 0.1098, 0.8203], ["O", 0.6025, 0.8229, 0.8013], ["O", 0.6144, 0.0674, 0.6937], ["O", 0.0353, 0.8793, 0.7979], ["Ti", 0.1323, 0.1212, 0.8981], ["O", 0.172, 0.8693, 0.638], ["In", 0.2686, 0.1443, 0.7194], ["O", 0.9617, 0.0767, 0.8004], ["O", 0.1169, 0.6198, 0.8541], ["O", 0.8245, 0.1475, 0.7475], ["O", 0.9699, 0.5047, 0.6405], ["O", 0.826, 0.028, 0.6883], ["O", 0.2122, 0.3215, 0.8944], ["O", 0.7507, 0.6579, 0.7878], ["In", 0.5482, 0.0254, 0.8815], ["In", 0.634, 0.6638, 0.6621], ["O", 0.8612, 0.6156, 0.9034], ["O", 0.5869, 0.7961, 0.69], ["Ti", 0.1387, 0.5546, 0.7614], ["O", 0.3414, 0.9204, 0.905], ["O", 0.0359, 0.3499, 0.6889], ["O", 0.1015, 0.3988, 0.7857], ["O", 0.8313, 0.6703, 0.9611], ["In", 0.9816, 0.9946, 0.7618], ["O", 0.1243, 0.2044, 0.7492], ["Ti", 0.4449, 0.8026, 0.7849], ["O", 0.6621, 0.3257, 0.9608], ["Ti", 0.1854, 0.0159, 0.656], ["O", 0.957, 0.4659, 0.7499], ["O", 0.354, 0.125, 0.9617], ["O", 0.5066, 0.7939, 0.7486], ["Ti", 0.5661, 0.4344, 0.7185], ["O", 0.7814, 0.8623, 0.7499], ["O", 0.9379, 0.5808, 0.8054], ["In", 0.2796, 0.7227, 0.8847], ["O", 0.1644, 0.8401, 0.96], ["O", 0.2589, 0.5091, 0.7432], ["O", 0.3011, 0.067, 0.8088], ["O", 0.1087, 0.607, 0.9118], ["O", 0.1852, 0.3409, 0.6405], ["In", 0.9214, 0.1773, 0.8707], ["O", 0.2314, 0.971, 0.6914], ["In", 0.5182, 0.162, 0.809], ["Ti", 0.5943, 0.206, 0.6724], ["O", 0.501, 0.4772, 0.961], ["O", 0.3304, 0.6719, 0.9611], ["O", 0.8283, 0.1444, 0.9611], ["O", 0.2641, 0.6667, 0.7952], ["O", 0.8814, 0.7587, 0.8502], ["O", 0.3195, 0.649, 0.6405], ["O", 0.1823, 0.7423, 0.752], ["O", 0.6449, 0.0455, 0.9195], ["In", 0.1461, 0.5318, 0.6641], ["O", 0.6595, 0.3307, 0.6412], ["O", 0.5996, 0.2611, 0.9059], ["O", 0.6799, 0.819, 0.9604], ["O", 0.4226, 0.3378, 0.8551], ["O", 0.4765, 0.2556, 0.6929], ["O", 0.967, 0.6339, 0.6897], ["In", 0.2245, 0.9049, 0.7797], ["O", 0.7639, 0.3444, 0.6883], ["O", 0.5467, 0.1678, 0.8528], ["O", 0.0793, 0.0891, 0.8609], ["O", 0.7261, 0.0137, 0.8608], ["O", 0.3931, 0.4669, 0.6898], ["O", 0.3563, 0.5943, 0.9019], ["In", 0.4849, 0.3076, 0.9368], ["Ti", 0.6725, 0.9828, 0.6622], ["In", 0.7646, 0.4431, 0.7805], ["O", 0.8235, 0.1332, 0.6401], ["In", 0.1561, 0.4965, 0.8268], ["O", 0.3305, 0.5041, 0.8442], ["Ti", 0.6308, 0.6974, 0.7678], ["In", 0.147, 0.7784, 0.7099], ["Ti", 0.7521, 0.6525, 0.877], ["In", 0.6523, 0.641, 0.9375], ["In", 0.7759, 0.973, 0.93]]}, "structure_after_r2scan": {"lattice_angstrom": [[9.567, 5.524, 0.0], [-9.567, 5.524, 0.0], [0.0, 0.0, 46.706]], "sites_fractional": [["Ga", 0.9943, 0.5032, 0.6011], ["Ga", 0.1673, 0.8361, 0.6], ["Ga", 0.0004, 0.0018, 0.601], ["Ga", 0.1708, 0.3384, 0.6002], ["Ga", 0.3312, 0.667, 0.6019], ["Ga", 0.336, 0.1704, 0.599], ["Ga", 0.4986, 0.5006, 0.5984], ["Ga", 0.6659, 0.8367, 0.5987], ["Ga", 0.5045, 0.0057, 0.6031], ["Ga", 0.6657, 0.3348, 0.6016], ["Ga", 0.8306, 0.6674, 0.6011], ["Ga", 0.832, 0.1668, 0.601], ["N", 0.1636, 0.6678, 0.5873], ["N", 0.3381, 0.0034, 0.5873], ["N", 0.1671, 0.1692, 0.5867], ["N", 0.3334, 0.5028, 0.5859], ["N", 0.4976, 0.8369, 0.5876], ["N", 0.5018, 0.3351, 0.5862], ["N", 0.6657, 0.6691, 0.5866], ["N", 0.8357, 0.0025, 0.5866], ["N", 0.6685, 0.1703, 0.5872], ["N", 0.8292, 0.5011, 0.5868], ["N", 0.9978, 0.8341, 0.5873], ["N", 0.0003, 0.3363, 0.5885], ["Ga", 0.1664, 0.6666, 0.5456], ["Ga", 0.3349, 0.0003, 0.5454], ["Ga", 0.1665, 0.167, 0.5451], ["Ga", 0.3331, 0.5006, 0.5448], ["Ga", 0.4988, 0.834, 0.5457], ["Ga", 0.5008, 0.3335, 0.5448], ["Ga", 0.667, 0.6671, 0.545], ["Ga", 0.8342, 0.0007, 0.545], ["Ga", 0.6665, 0.167, 0.5456], ["Ga", 0.8326, 0.5, 0.5453], ["Ga", 0.9994, 0.8333, 0.5455], ["Ga", 1.0, 0.3338, 0.5458], ["N", 0.0, 0.5, 0.5314], ["N", 0.1667, 0.8333, 0.5314], ["N", 0.0, 0.0, 0.5314], ["N", 0.1667, 0.3333, 0.5314], ["N", 0.3333, 0.6667, 0.5314], ["N", 0.3333, 0.1667, 0.5314], ["N", 0.5, 0.5, 0.5314], ["N", 0.6667, 0.8333, 0.5314], ["N", 0.5, 0.0, 0.5314], ["N", 0.6667, 0.3333, 0.5314], ["N", 0.8333, 0.6667, 0.5314], ["N", 0.8333, 0.1667, 0.5314], ["Ga", 0.0, 0.5, 0.4895], ["Ga", 0.1667, 0.8333, 0.4895], ["Ga", 0.0, 0.0, 0.4895], ["Ga", 0.1667, 0.3333, 0.4895], ["Ga", 0.3333, 0.6667, 0.4895], ["Ga", 0.3333, 0.1667, 0.4895], ["Ga", 0.5, 0.5, 0.4895], ["Ga", 0.6667, 0.8333, 0.4895], ["Ga", 0.5, 0.0, 0.4895], ["Ga", 0.6667, 0.3333, 0.4895], ["Ga", 0.8333, 0.6667, 0.4895], ["Ga", 0.8333, 0.1667, 0.4895], ["N", 0.1667, 0.6667, 0.4758], ["N", 0.3333, 1.0, 0.4758], ["N", 0.1667, 0.1667, 0.4758], ["N", 0.3333, 0.5, 0.4758], ["N", 0.5, 0.8333, 0.4758], ["N", 0.5, 0.3333, 0.4758], ["N", 0.6667, 0.6667, 0.4758], ["N", 0.8333, 1.0, 0.4758], ["N", 0.6667, 0.1667, 0.4758], ["N", 0.8333, 0.5, 0.4758], ["N", 0.0, 0.8333, 0.4758], ["N", 1.0, 0.3333, 0.4758], ["Ga", 0.1667, 0.6667, 0.4339], ["Ga", 0.3333, 1.0, 0.4339], ["Ga", 0.1667, 0.1667, 0.4339], ["Ga", 0.3333, 0.5, 0.4339], ["Ga", 0.5, 0.8333, 0.4339], ["Ga", 0.5, 0.3333, 0.4339], ["Ga", 0.6667, 0.6667, 0.4339], ["Ga", 0.8333, 1.0, 0.4339], ["Ga", 0.6667, 0.1667, 0.4339], ["Ga", 0.8333, 0.5, 0.4339], ["Ga", 0.0, 0.8333, 0.4339], ["Ga", 1.0, 0.3333, 0.4339], ["N", 0.0, 0.5, 0.4202], ["N", 0.1667, 0.8333, 0.4202], ["N", 0.0, 0.0, 0.4202], ["N", 0.1667, 0.3333, 0.4202], ["N", 0.3333, 0.6667, 0.4202], ["N", 0.3333, 0.1667, 0.4202], ["N", 0.5, 0.5, 0.4202], ["N", 0.6667, 0.8333, 0.4202], ["N", 0.5, 0.0, 0.4202], ["N", 0.6667, 0.3333, 0.4202], ["N", 0.8333, 0.6667, 0.4202], ["N", 0.8333, 0.1667, 0.4202], ["Ga", 0.0, 0.5, 0.3783], ["Ga", 0.1667, 0.8333, 0.3783], ["Ga", 0.0, 0.0, 0.3783], ["Ga", 0.1667, 0.3333, 0.3783], ["Ga", 0.3333, 0.6667, 0.3783], ["Ga", 0.3333, 0.1667, 0.3783], ["Ga", 0.5, 0.5, 0.3783], ["Ga", 0.6667, 0.8333, 0.3783], ["Ga", 0.5, 0.0, 0.3783], ["Ga", 0.6667, 0.3333, 0.3783], ["Ga", 0.8333, 0.6667, 0.3783], ["Ga", 0.8333, 0.1667, 0.3783], ["N", 0.1667, 0.6667, 0.3646], ["N", 0.3333, 1.0, 0.3646], ["N", 0.1667, 0.1667, 0.3646], ["N", 0.3333, 0.5, 0.3646], ["N", 0.5, 0.8333, 0.3646], ["N", 0.5, 0.3333, 0.3646], ["N", 0.6667, 0.6667, 0.3646], ["N", 0.8333, 1.0, 0.3646], ["N", 0.6667, 0.1667, 0.3646], ["N", 0.8333, 0.5, 0.3646], ["N", 0.0, 0.8333, 0.3646], ["N", 1.0, 0.3333, 0.3646], ["H", 0.3333, 1.0, 0.3428], ["H", 0.1667, 0.1667, 0.3428], ["H", 0.3333, 0.5, 0.3428], ["H", 0.5, 0.8333, 0.3428], ["H", 0.6667, 0.6667, 0.3428], ["H", 0.6667, 0.1667, 0.3428], ["H", 0.8333, 0.5, 0.3428], ["H", 0.0, 0.8333, 0.3428], ["H", 1.0, 0.3333, 0.3428], ["Ga", 0.9973, 0.4941, 0.9988], ["Ga", 0.1687, 0.8318, 0.9983], ["Ga", 0.0005, 0.9977, 0.0064], ["Ga", 0.1671, 0.3313, 0.9973], ["Ga", 0.3301, 0.6601, 0.997], ["Ga", 0.336, 0.1621, 0.9998], ["Ga", 0.4976, 0.4966, 0.0002], ["Ga", 0.6684, 0.8309, 0.9993], ["Ga", 0.5018, 0.9985, 0.006], ["Ga", 0.6669, 0.3337, 0.0001], ["Ga", 0.8311, 0.6627, 0.0002], ["Ga", 0.8373, 0.1664, 0.9994], ["N", 0.1647, 0.6647, 0.0126], ["N", 0.3327, 0.9947, 0.0143], ["N", 0.1694, 0.1644, 0.0131], ["N", 0.3322, 0.4967, 0.0136], ["N", 0.5001, 0.8297, 0.0127], ["N", 0.4985, 0.3297, 0.014], ["N", 0.6658, 0.6646, 0.0139], ["N", 0.8335, 0.998, 0.0142], ["N", 0.6686, 0.166, 0.014], ["N", 0.8337, 0.4982, 0.0141], ["N", 0.0014, 0.8308, 0.0138], ["N", 0.0017, 0.3314, 0.0137], ["Ga", 0.1663, 0.6659, 0.0544], ["Ga", 0.3317, 0.9991, 0.0562], ["Ga", 0.1687, 0.1691, 0.0556], ["Ga", 0.3329, 0.4996, 0.0548], ["Ga", 0.4992, 0.8305, 0.0554], ["Ga", 0.5002, 0.3336, 0.0554], ["Ga", 0.6663, 0.6659, 0.0553], ["Ga", 0.8319, 1.0, 0.0561], ["Ga", 0.6683, 0.1683, 0.056], ["Ga", 0.8341, 0.4998, 0.0554], ["Ga", 0.0002, 0.8313, 0.056], ["Ga", 0.0011, 0.3341, 0.055], ["N", 0.0, 0.5, 0.0693], ["N", 0.1667, 0.8333, 0.0693], ["N", 0.0, 0.0, 0.0693], ["N", 0.1667, 0.3333, 0.0693], ["N", 0.3333, 0.6667, 0.0693], ["N", 0.3333, 0.1667, 0.0693], ["N", 0.5, 0.5, 0.0693], ["N", 0.6667, 0.8333, 0.0693], ["N", 0.5, 0.0, 0.0693], ["N", 0.6667, 0.3333, 0.0693], ["N", 0.8333, 0.6667, 0.0693], ["N", 0.8333, 0.1667, 0.0693], ["Ga", 0.0, 0.5, 0.1112], ["Ga", 0.1667, 0.8333, 0.1112], ["Ga", 0.0, 0.0, 0.1112], ["Ga", 0.1667, 0.3333, 0.1112], ["Ga", 0.3333, 0.6667, 0.1112], ["Ga", 0.3333, 0.1667, 0.1112], ["Ga", 0.5, 0.5, 0.1112], ["Ga", 0.6667, 0.8333, 0.1112], ["Ga", 0.5, 0.0, 0.1112], ["Ga", 0.6667, 0.3333, 0.1112], ["Ga", 0.8333, 0.6667, 0.1112], ["Ga", 0.8333, 0.1667, 0.1112], ["N", 0.1667, 0.6667, 0.1249], ["N", 0.3333, 1.0, 0.1249], ["N", 0.1667, 0.1667, 0.1249], ["N", 0.3333, 0.5, 0.1249], ["N", 0.5, 0.8333, 0.1249], ["N", 0.5, 0.3333, 0.1249], ["N", 0.6667, 0.6667, 0.1249], ["N", 0.8333, 1.0, 0.1249], ["N", 0.6667, 0.1667, 0.1249], ["N", 0.8333, 0.5, 0.1249], ["N", 0.0, 0.8333, 0.1249], ["N", 1.0, 0.3333, 0.1249], ["Ga", 0.1667, 0.6667, 0.1668], ["Ga", 0.3333, 1.0, 0.1668], ["Ga", 0.1667, 0.1667, 0.1668], ["Ga", 0.3333, 0.5, 0.1668], ["Ga", 0.5, 0.8333, 0.1668], ["Ga", 0.5, 0.3333, 0.1668], ["Ga", 0.6667, 0.6667, 0.1668], ["Ga", 0.8333, 1.0, 0.1668], ["Ga", 0.6667, 0.1667, 0.1668], ["Ga", 0.8333, 0.5, 0.1668], ["Ga", 0.0, 0.8333, 0.1668], ["Ga", 1.0, 0.3333, 0.1668], ["N", 0.0, 0.5, 0.1805], ["N", 0.1667, 0.8333, 0.1805], ["N", 0.0, 0.0, 0.1805], ["N", 0.1667, 0.3333, 0.1805], ["N", 0.3333, 0.6667, 0.1805], ["N", 0.3333, 0.1667, 0.1805], ["N", 0.5, 0.5, 0.1805], ["N", 0.6667, 0.8333, 0.1805], ["N", 0.5, 0.0, 0.1805], ["N", 0.6667, 0.3333, 0.1805], ["N", 0.8333, 0.6667, 0.1805], ["N", 0.8333, 0.1667, 0.1805], ["Ga", 0.0, 0.5, 0.2224], ["Ga", 0.1667, 0.8333, 0.2224], ["Ga", 0.0, 0.0, 0.2224], ["Ga", 0.1667, 0.3333, 0.2224], ["Ga", 0.3333, 0.6667, 0.2224], ["Ga", 0.3333, 0.1667, 0.2224], ["Ga", 0.5, 0.5, 0.2224], ["Ga", 0.6667, 0.8333, 0.2224], ["Ga", 0.5, 0.0, 0.2224], ["Ga", 0.6667, 0.3333, 0.2224], ["Ga", 0.8333, 0.6667, 0.2224], ["Ga", 0.8333, 0.1667, 0.2224], ["N", 0.1667, 0.6667, 0.2361], ["N", 0.3333, 1.0, 0.2361], ["N", 0.1667, 0.1667, 0.2361], ["N", 0.3333, 0.5, 0.2361], ["N", 0.5, 0.8333, 0.2361], ["N", 0.5, 0.3333, 0.2361], ["N", 0.6667, 0.6667, 0.2361], ["N", 0.8333, 1.0, 0.2361], ["N", 0.6667, 0.1667, 0.2361], ["N", 0.8333, 0.5, 0.2361], ["N", 0.0, 0.8333, 0.2361], ["N", 1.0, 0.3333, 0.2361], ["H", 0.3333, 1.0, 0.258], ["H", 0.1667, 0.1667, 0.258], ["H", 0.3333, 0.5, 0.258], ["H", 0.5, 0.8333, 0.258], ["H", 0.6667, 0.6667, 0.258], ["H", 0.6667, 0.1667, 0.258], ["H", 0.8333, 0.5, 0.258], ["H", 0.0, 0.8333, 0.258], ["H", 1.0, 0.3333, 0.258], ["O", 0.564, 0.5041, 0.9024], ["Ti", 0.3416, 0.3539, 0.6613], ["O", 0.3867, 0.3404, 0.7422], ["O", 0.8906, 0.3358, 0.8967], ["O", 0.435, 0.8806, 0.8539], ["In", 0.0049, 0.6664, 0.939], ["O", 0.0902, 0.9922, 0.9186], ["In", 0.9434, 0.5188, 0.8761], ["O", 0.0269, 0.0218, 0.6408], ["O", 0.3216, 0.1947, 0.9105], ["In", 0.0031, 0.1801, 0.6662], ["O", 0.5716, 0.612, 0.7354], ["O", 0.9839, 0.4811, 0.9593], ["O", 0.6656, 0.843, 0.6383], ["In", 0.8945, 0.2363, 0.7941], ["In", 0.8822, 0.3155, 0.7188], ["In", 0.5841, 0.8185, 0.8502], ["O", 0.9675, 0.3336, 0.8371], ["O", 0.2476, 0.6794, 0.6976], ["In", 0.6934, 0.9688, 0.7252], ["O", 0.4477, 0.5504, 0.7857], ["O", 0.5539, 0.3743, 0.8043], ["Ti", 0.435, 0.4386, 0.8169], ["Ti", 0.2517, 0.0106, 0.9301], ["O", 0.6188, 0.6534, 0.854], ["O", 0.3349, 0.181, 0.6392], ["In", 0.1763, 0.4829, 0.9367], ["Ti", 0.8922, 0.7234, 0.8137], ["In", 0.7729, 0.2708, 0.9342], ["O", 0.7514, 0.5005, 0.8586], ["Ti", 0.8338, 0.5302, 0.666], ["O", 0.1654, 0.3173, 0.9591], ["Ti", 0.5866, 0.36, 0.872], ["O", 0.146, 0.9875, 0.7466], ["In", 0.4108, 0.6561, 0.7129], ["O", 0.8032, 0.65, 0.6403], ["O", 0.7572, 0.805, 0.9045], ["O", 0.5466, 0.038, 0.6427], ["O", 0.6835, 0.5491, 0.6881], ["O", 0.4866, 0.4879, 0.6379], ["O", 0.4385, 0.9826, 0.7836], ["O", 0.1912, 0.1915, 0.6824], ["O", 0.6754, 0.4245, 0.7417], ["O", 0.269, 0.3014, 0.8018], ["O", 0.9644, 0.1382, 0.9106], ["O", 0.718, 0.2533, 0.7953], ["Ti", 0.4082, 0.5103, 0.8802], ["Ti", 0.2579, 0.371, 0.7638], ["In", 0.133, 0.1056, 0.8235], ["O", 0.5844, 0.8197, 0.8032], ["O", 0.616, 0.0768, 0.6938], ["O", 0.0206, 0.8858, 0.7969], ["Ti", 0.145, 0.1763, 0.9021], ["O", 0.1749, 0.8772, 0.6382], ["In", 0.2677, 0.1548, 0.7199], ["O", 0.9587, 0.0922, 0.8024], ["O", 0.1237, 0.6411, 0.8533], ["O", 0.8251, 0.1555, 0.7481], ["O", 0.9695, 0.5107, 0.6404], ["O", 0.8268, 0.0357, 0.6888], ["O", 0.2435, 0.3921, 0.9005], ["O", 0.7361, 0.6614, 0.7903], ["In", 0.5472, 0.053, 0.8828], ["In", 0.6317, 0.6696, 0.6626], ["O", 0.8818, 0.6371, 0.9029], ["O", 0.5871, 0.8066, 0.6902], ["Ti", 0.134, 0.5656, 0.7619], ["O", 0.3326, 0.944, 0.9048], ["O", 0.0348, 0.3585, 0.6886], ["O", 0.1051, 0.4123, 0.7865], ["O", 0.8402, 0.67, 0.9613], ["In", 0.9775, 0.0116, 0.763], ["O", 0.1179, 0.2177, 0.7483], ["Ti", 0.4398, 0.8192, 0.7851], ["O", 0.662, 0.3286, 0.9614], ["Ti", 0.1861, 0.0224, 0.6563], ["O", 0.9544, 0.4715, 0.7501], ["O", 0.3549, 0.1382, 0.9617], ["O", 0.5033, 0.8051, 0.7492], ["Ti", 0.5656, 0.4488, 0.719], ["O", 0.7757, 0.8711, 0.7524], ["O", 0.9349, 0.5931, 0.8042], ["In", 0.2838, 0.7516, 0.8839], ["O", 0.164, 0.8515, 0.959], ["O", 0.2524, 0.5201, 0.7428], ["O", 0.287, 0.0596, 0.8141], ["O", 0.1248, 0.6121, 0.9111], ["O", 0.1869, 0.3453, 0.6406], ["In", 0.9127, 0.1911, 0.87], ["O", 0.2286, 0.9794, 0.6924], ["In", 0.509, 0.1632, 0.8106], ["Ti", 0.5956, 0.2163, 0.6731], ["O", 0.5121, 0.4924, 0.9611], ["O", 0.3243, 0.6537, 0.9591], ["O", 0.8294, 0.1522, 0.9613], ["O", 0.2617, 0.6812, 0.7952], ["O", 0.9066, 0.7892, 0.8507], ["O", 0.3197, 0.6525, 0.64], ["O", 0.1762, 0.7526, 0.7523], ["O", 0.6425, 0.0575, 0.9203], ["In", 0.1471, 0.54, 0.6641], ["O", 0.6592, 0.335, 0.6412], ["O", 0.6085, 0.2829, 0.9056], ["O", 0.6894, 0.8312, 0.9607], ["O", 0.4358, 0.3686, 0.8561], ["O", 0.477, 0.2676, 0.6929], ["O", 0.9692, 0.6395, 0.6894], ["In", 0.2151, 0.9131, 0.781], ["O", 0.7638, 0.3535, 0.6889], ["O", 0.5593, 0.199, 0.8533], ["O", 0.099, 0.1518, 0.8639], ["O", 0.7183, 0.0234, 0.8629], ["O", 0.3987, 0.4805, 0.6896], ["O", 0.4306, 0.6776, 0.8903], ["In", 0.494, 0.3238, 0.9372], ["Ti", 0.672, 0.9894, 0.6623], ["In", 0.7535, 0.4479, 0.7821], ["O", 0.8243, 0.1384, 0.6402], ["In", 0.162, 0.5133, 0.8274], ["O", 0.3424, 0.521, 0.8418], ["Ti", 0.6224, 0.7061, 0.7696], ["In", 0.1477, 0.7854, 0.7097], ["Ti", 0.7749, 0.6897, 0.8774], ["In", 0.6697, 0.6573, 0.9382], ["In", 0.7789, 0.9869, 0.9295]]}, "definitions": "The barrier for holes is the channel's valence edge less the insulator's, and that for electrons is the insulator's conduction edge less the channel's. By our own rule, the glass's valence edge passes over one filled level for every 20 anions, which in oxides usually puts it 0.2 to 0.7 eV under the highest, and with nitrogen can put it further. Its conduction edge passes over up to as many empty levels that are spread over fewer than ten atoms.", "run_times": ["r²SCAN and HSE06 on the channel's crystal (4 atoms): 11 s on 16 vCPUs (Intel Xeon).", "melt, quench and vibrations of the glass with PET-MAD, 6 runs (108 atoms): 738 to 2,748 s each on 4 vCPUs (AMD EPYC, Intel Xeon).", "r²SCAN relaxation of the glass in the DFT code, 6 runs (108 atoms): 266 to 1,177 s each on 16 vCPUs (Intel Xeon).", "levels of the glass in the DFT code, once with HSE06 and twice with dielectric-dependent PBE0, 6 runs (108 atoms): 435 to 688 s each on 16 vCPUs (Intel Xeon).", "melt and quench of the insulator on the channel with PET-MAD, 10 runs (293 atoms): 1,231 to 5,311 s each on 16 vCPUs (AMD EPYC).", "r²SCAN relaxation of the stack in the DFT code, 10 runs (383 atoms): 418 to 805 s each on 16 vCPUs (Intel Xeon)."]}